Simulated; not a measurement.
{"material": "amorphous In₇₁Ga₁₆Si₁₃ oxide", "family": "amorphous oxide semiconductors", "design": {"base": "In", "second": "Ga", "second_percent": 16, "third": "Si", "third_percent": 13, "fourth": null, "fourth_percent": 0}, "nominal_atomic_percent": {"Ga": 6.24, "In": 27.68, "O": 61.01, "Si": 5.07}, "method": "One cell of this glass, which learned potentials quenched from the melt and DFT then relaxed. One cell's values scatter about the glass's. Springs kept the hot anions from pairing. So fast a quench leaves more disorder than a real glass has, and the composition may really crystallise or unmix. VASP then calculated the cells in r²SCAN+rVV10 at one k-point, without spin. A cell counts as relaxed if no force is over 0.15 eV/Å. A learned potential proposes how the ions follow a strain or a field, and directions in which it slides are pinned. That can leave one cell's modulus a fifth too high. The moduli are Voigt's averages, an upper bound. Neighbours are counted within 1.32 times the cation's usual distance to its three nearest anions, and their means are over the cations. The mean bond length averages each kind of bond's median. The formation energy is from the elements' crystals and molecules, whose runs had their own cutoff and k-meshes, with no correction. The electrons' responses are plain r²SCAN's. ε∞ is from our DFT code, by perturbation theory on a 3×3×3 mesh, with the cells as VASP had relaxed them. The ions' part of κ is VASP's, with Born charges from a finite field at one k-point. The spectrum is VASP's, of independent electrons on a 3×3×3 mesh, with the empty bands raised by HSE06's shift. Tauc's line is fitted where α is 30,000 to 200,000 per cm, and no gap is given where it ends well below the cells' lowest transitions. The index is at 633 nm, from our DFT code's ε∞, with that spectrum's dispersion.", "check_against_measurements": {"summary": "Against measurements on dense films and bulk glasses of oxides and oxynitrides, this method's mean error, and its root-mean-square error in a change, were: density 1% low and 5% (45 cases); Young's modulus 18% low and 21% (29 cases); index 1% high and 3% (34 cases); dielectric constant κ 3% low and 37% (76 cases); Tauc gap 13% low and 23% (31 cases, and 1 with no value). Over amorphous materials of all sorts, they were 1% high and 2% for 50 bond lengths, and 1% high and 13% for 53 coordination numbers. No formation energy or thermal conductivity was compared. Those cases had ε∞ from VASP's finite field at one k-point, so the index and κ with our DFT code's ε∞ haven't been compared with measurements.", "properties": {"density": {"bar": "met", "least_change_taken_as_resolved": "12%"}, "Young's modulus": {"bar": "missed, with an error in a change of 21% (23% among films), against a bar of 11% and 64% for predicting no change", "least_change_taken_as_resolved": "26%"}, "refractive index": {"bar": "missed, with an error in a change of 4.1% among films, against a bar of 3.5% and 19% for predicting no change", "least_change_taken_as_resolved": "7%"}, "dielectric constant κ": {"bar": "missed, with an error in a change of 37% (45% among films), against a bar of 15% and 90% for predicting no change", "least_change_taken_as_resolved": "57%"}, "mean bond length": {"bar": "missed, with an error in a change of 2.7% among films, against a bar of 2% and 22% for predicting no change", "least_change_taken_as_resolved": "4%"}, "mean coordination number": {"bar": "missed, with an error in a change of 13% (15% among films), against a bar of 10% and 69% for predicting no change", "least_change_taken_as_resolved": "17%"}}}, "atoms_in_the_cell": {"Ga": 6, "In": 28, "O": 61, "Si": 5}, "density_g_per_cm3": 6.116, "youngs_modulus_gpa": 87.122, "mean_coordination": 5.051, "mean_bond_length_angstrom": 2.06, "formation_energy_ev_per_atom": -1.977, "static_dielectric_constant": 14.819, "refractive_index": 2.071, "bulk_modulus_gpa": 97.652, "shear_modulus_gpa": 32.236, "electronic_dielectric_constant": 4.075, "hse06_gap_between_levels_at_gamma_ev": 2.324, "failures": [], "structure_from_the_learned_potential": {"cubic_cell_side_angstrom": 10.913, "positions_angstrom": {"Ga": [[3.153, 0.833, 6.643], [9.212, 0.915, 8.311], [0.563, 7.967, 10.298], [5.801, 8.939, 4.531], [5.643, 10.439, 6.916], [8.992, 1.912, 0.36]], "In": [[6.059, 2.976, 5.52], [8.494, 3.111, 3.306], [0.907, 0.46, 10.64], [3.003, 0.772, 3.23], [4.008, 8.925, 2.099], [0.62, 3.112, 2.189], [2.368, 6.306, 3.153], [10.247, 6.27, 1.876], [4.678, 5.761, 8.161], [3.756, 1.878, 0.15], [9.084, 9.548, 1.49], [7.231, 6.231, 10.464], [6.331, 0.776, 2.563], [1.665, 5.302, 6.789], [0.636, 9.266, 4.107], [6.354, 10.3, 10.309], [6.805, 6.424, 3.095], [10.522, 4.71, 10.115], [3.588, 9.055, 9.431], [0.809, 9.797, 7.43], [5.424, 3.938, 1.795], [7.526, 8.638, 8.106], [2.91, 5.709, 0.088], [9.222, 3.806, 7.153], [0.476, 1.947, 5.406], [9.957, 5.907, 4.755], [8.815, 0.127, 4.983], [6.546, 2.805, 9.061]], "O": [[10.04, 4.468, 3.112], [3.589, 7.621, 4.238], [4.405, 9.977, 0.258], [1.967, 2.258, 7.006], [1.669, 9.405, 10.257], [3.986, 6.999, 9.665], [7.314, 1.548, 4.308], [6.989, 9.943, 5.701], [0.141, 6.629, 6.486], [0.49, 7.118, 3.633], [5.551, 1.395, 10.094], [6.429, 7.116, 5.052], [10.863, 0.286, 8.748], [1.977, 2.747, 3.693], [4.85, 10.522, 3.518], [6.172, 4.787, 9.388], [9.464, 5.699, 8.417], [2.129, 9.825, 2.744], [5.967, 8.341, 2.794], [4.688, 1.94, 2.078], [1.087, 6.223, 10.005], [1.803, 8.708, 5.852], [6.154, 5.785, 1.26], [2.777, 10.395, 7.902], [4.955, 1.183, 6.83], [2.804, 4.355, 8.307], [3.267, 6.857, 6.891], [10.152, 1.798, 3.693], [4.007, 3.961, 0.18], [10.355, 8.088, 0.809], [7.631, 2.408, 1.502], [8.904, 7.893, 6.827], [7.299, 10.504, 1.209], [10.738, 8.182, 8.58], [5.498, 9.49, 8.496], [9.889, 0.307, 0.516], [6.682, 4.193, 3.623], [0.33, 3.572, 8.534], [1.243, 5.105, 1.585], [9.547, 9.762, 3.452], [2.148, 0.535, 5.138], [7.491, 8.274, 10.181], [3.015, 7.255, 1.438], [7.293, 2.916, 7.173], [8.778, 6.866, 3.25], [10.848, 4.09, 5.849], [4.159, 2.73, 4.872], [4.531, 9.134, 5.975], [1.997, 1.4, 1.305], [2.423, 4.968, 4.941], [2.247, 1.95, 9.601], [8.19, 5.302, 5.894], [3.818, 4.649, 2.968], [10.649, 10.395, 5.749], [7.764, 10.71, 8.496], [6.539, 6.835, 7.651], [10.538, 2.94, 0.401], [8.598, 2.304, 9.481], [9.54, 1.688, 6.629], [9.006, 5.47, 0.341], [5.564, 4.931, 6.345]], "Si": [[6.762, 6.059, 6.228], [3.281, 8.055, 5.767], [3.185, 3.771, 4.171], [1.851, 2.994, 8.45], [9.996, 7.05, 7.639]]}}, "structure_relaxed_by_dft": {"cubic_cell_side_angstrom": 10.884, "positions_angstrom": {"Ga": [[3.165, 0.826, 6.626], [9.181, 0.926, 8.254], [0.575, 7.934, 10.272], [5.773, 8.924, 4.517], [5.681, 10.429, 6.928], [8.935, 1.88, 0.348]], "In": [[6.057, 2.984, 5.502], [8.476, 3.111, 3.294], [0.865, 0.457, 10.617], [2.982, 0.772, 3.229], [3.995, 8.907, 2.085], [0.617, 3.08, 2.179], [2.382, 6.282, 3.154], [10.229, 6.246, 1.879], [4.669, 5.74, 8.161], [3.733, 1.815, 0.157], [8.981, 9.45, 1.44], [7.219, 6.216, 10.437], [6.299, 0.774, 2.595], [1.666, 5.307, 6.785], [0.613, 9.237, 4.072], [6.309, 10.303, 10.293], [6.77, 6.404, 3.096], [10.509, 4.684, 10.108], [3.573, 9.024, 9.4], [0.806, 9.773, 7.398], [5.433, 3.903, 1.755], [7.53, 8.615, 8.138], [2.918, 5.667, 0.09], [9.217, 3.804, 7.145], [0.484, 1.967, 5.38], [9.929, 5.901, 4.75], [8.79, 0.109, 4.947], [6.51, 2.79, 9.001]], "O": [[10.02, 4.461, 3.108], [3.611, 7.597, 4.241], [4.353, 10.011, 0.261], [1.983, 2.264, 6.982], [1.666, 9.388, 10.228], [4.005, 6.985, 9.672], [7.31, 1.554, 4.299], [6.983, 9.932, 5.663], [0.14, 6.628, 6.48], [0.5, 7.086, 3.629], [5.528, 1.396, 10.052], [6.415, 7.116, 5.05], [10.83, 0.295, 8.706], [1.972, 2.757, 3.7], [4.822, 10.49, 3.537], [6.171, 4.767, 9.367], [9.435, 5.689, 8.411], [2.126, 9.788, 2.741], [5.964, 8.328, 2.761], [4.655, 1.918, 2.081], [1.112, 6.193, 9.934], [1.795, 8.683, 5.824], [6.13, 5.772, 1.249], [2.773, 10.36, 7.882], [4.967, 1.206, 6.851], [2.814, 4.341, 8.302], [3.259, 6.86, 6.909], [10.15, 1.798, 3.646], [4.0, 3.905, 0.162], [10.344, 8.05, 0.816], [7.579, 2.432, 1.491], [8.86, 7.873, 6.807], [7.252, 10.519, 1.208], [10.675, 8.183, 8.574], [5.492, 9.445, 8.502], [9.805, 0.251, 0.471], [6.66, 4.186, 3.613], [0.328, 3.559, 8.509], [1.247, 5.066, 1.551], [9.507, 9.758, 3.383], [2.127, 0.526, 5.131], [7.514, 8.284, 10.229], [3.003, 7.233, 1.431], [7.296, 2.914, 7.136], [8.745, 6.863, 3.238], [10.839, 4.1, 5.831], [4.167, 2.69, 4.848], [4.525, 9.131, 5.986], [1.957, 1.393, 1.318], [2.472, 4.963, 4.959], [2.225, 1.929, 9.585], [8.172, 5.287, 5.88], [3.832, 4.63, 2.95], [10.592, 10.326, 5.724], [7.704, 10.71, 8.419], [6.533, 6.825, 7.662], [10.498, 2.895, 0.392], [8.566, 2.314, 9.435], [9.533, 1.701, 6.575], [8.984, 5.449, 0.349], [5.546, 4.93, 6.339]], "Si": [[6.751, 6.059, 6.227], [3.282, 8.049, 5.767], [3.201, 3.758, 4.163], [1.854, 2.981, 8.433], [9.96, 7.042, 7.627]]}}, "run_times": ["r²SCAN response to a field in our DFT code, 4 runs (100 atoms): 26 to 35 s each on one H100."]}